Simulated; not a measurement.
{"property": "migration barrier of a dopant or an impurity", "host": "Cu2O", "host_structure": "cuprite", "guest": "Zn", "defect": "interstitial Zn", "charge": 0, "unpaired_electrons": 0, "choice_of_charge": "A rough first look in r²SCAN tried the charges +2 and 0. This one was taken as the lowest of those over part of the gap. It needn't be the stable one at a given Fermi level.", "definition": "The highest point of the lowest path that was found on which the guest can travel without end in at least one direction, counted from the defect's lowest form (a form is a relaxed local minimum), at a fixed charge and spin. As for diffusion in equilibrium, the path needn't pass through that form, though a guest that starts there has to get out of it first. The guest may take a host atom's site while that atom stays beside it (within 3.3 Å for the lowest form, unless the path has a lower one, and about 4.7 Å on the way, or 0.3 Å more in the larger cell). It leaves out the energy to form the defect, and any trapping at others.", "method": "Plane-wave PAW DFT in our DFT code, on the host's r²SCAN lattice, with the supercell fixed and all atoms free. Forms were relaxed from many starts and joined by climbing-image elastic bands, in r²SCAN at 420 eV, in 96 sites with one mean-value k-point. The search then went on from its low forms and hops in 192 sites with one mean-value k-point. In all it took 170 relaxations and 193 bands in r²SCAN. r²SCAN's barrier is from single points on the deciding structures, at 520 eV with 2×2×2 k-points. HSE06's adds to each of those the change from r²SCAN to HSE06 in the 96-site cell, where both relaxed the forms and the bands. HSE06 had no search of its own. The barrier has no spin polarisation. Single points at 420 eV, with the searches' k-points, then tested the lowest form and the highest saddle against r²SCAN's triplet and, if that lay under 2.5 eV above, against a start with opposite spins. Warnings about magnetism can come from those. There is no zero-point, thermal, spin–orbit or added dispersion term.", "known_errors": "Against measured barriers of interstitials, r²SCAN missed 13 in covalent semiconductors, mostly silicon, by 0.11 eV on average (at worst 0.75 too low); 5 of H, Li and He in TiO₂, SnO₂ and In₂O₃ by 0.42 eV on average (at worst 1.15 too low); and 10 loosely measured ones, most in nitrides, by 0.43 eV on average (at worst 1.15 too low). HSE06 did about as well. None was of a halogen or in HfO₂, ZrO₂ or Al₂O₃, and a measured barrier can include trapping or be along a harder direction. The search can miss a lower form or path. A second one, with other random starts and twice the effort, moved 3 of 97 barriers by over 0.1 eV. VASP, on the same structures, came within 0.02 eV of 18 r²SCAN barriers of closed-shell defects in hosts with a gap, on average, and 0.11 at worst.", "migration_barrier_eV": {"r2SCAN": 0.69, "HSE06": 0.76}, "r2SCAN_barrier_is_for_travel": "in all three dimensions, to within about 0.05 eV", "directions": {"about": "These are r²SCAN's as relaxed, and those by extent count from form A. Directions and planes are in the conventional cell, and stand for their equivalents, which together may span more dimensions than one path does. All but the lowest had a lighter search, and so are upper bounds.", "r2SCAN_barriers_by_extent_of_travel_eV": {"in all three dimensions": 0.7}}, "path": {"about": "Structures and energies here are r²SCAN's as relaxed, before the final single points, and energies count from form A. A letter stands for all of a form's copies by symmetry, and a hop may be taken either way. Up to five of the lowest forms are listed, with those on the path. Other atoms than those named may lie well off their sites.", "forms": {"A": {"r2SCAN_energy_eV": 0.0, "is": "Zn 0.8 Å from a site of Cu, with a displaced Cu atom 2.6 Å from it. Nearest to the guest are 2 O at 1.94 to 1.97 Å and 1 Cu at 2.37 Å."}, "B": {"r2SCAN_energy_eV": 0.1, "is": "Zn 0.8 Å from a site of Cu, with a displaced Cu atom 2.6 Å from it. Nearest to the guest are 2 O at 1.95 to 1.97 Å and 1 Cu at 2.32 Å."}, "C": {"r2SCAN_energy_eV": 0.14, "is": "Zn between the sites, with a displaced Cu atom 2.5 Å from it. Nearest to the guest are 2 O at 1.97 to 1.98 Å and 2 Cu at 2.42 to 2.45 Å."}, "D": {"r2SCAN_energy_eV": 0.2, "is": "Zn 0.6 Å from a site of Cu, with a displaced Cu atom 2.5 Å from it. Nearest to the guest are 2 O at 1.91 to 1.97 Å."}, "E": {"r2SCAN_energy_eV": 0.22, "is": "Zn between the sites, with a displaced Cu atom 2.4 Å from it. Nearest to the guest are 2 O at 1.96 Å and 2 Cu at 2.41 to 2.42 Å."}, "F": {"r2SCAN_energy_eV": 0.35, "is": "Zn 0.8 Å from a site of Cu, with a displaced Cu atom 2.3 Å from it. Nearest to the guest are 1 O at 1.91 Å and 1 Cu at 2.33 Å."}, "G": {"r2SCAN_energy_eV": 0.45, "is": "Zn between the sites. Nearest to the guest are 1 O at 2.01 Å and 1 Cu at 2.26 Å."}, "H": {"r2SCAN_energy_eV": 0.45, "is": "Zn 0.8 Å from a site of Cu, with a displaced Cu atom 2.3 Å from it. Nearest to the guest are 1 O at 1.91 Å and 2 Cu at 2.29 to 2.35 Å."}, "I": {"r2SCAN_energy_eV": 0.47, "is": "Zn between the sites, with a displaced O atom 2.0 Å from it. Nearest to the guest are 1 O at 1.96 Å and 3 Cu at 2.34 to 2.36 Å."}, "J": {"r2SCAN_energy_eV": 0.48, "is": "Zn between the sites, with a displaced Cu atom 2.3 Å from it. Nearest to the guest are 1 O at 1.95 Å and 1 Cu at 2.28 Å."}}, "hops": [{"hop": 1, "between": ["H", "F"], "largest_moves": "Cu by 1.1 Å", "r2SCAN_energies_along_it_eV": [0.45, 0.52, 0.46, 0.38, 0.35]}, {"hop": 2, "between": ["J", "H"], "largest_moves": "Cu by 1.0 Å", "r2SCAN_energies_along_it_eV": [0.48, 0.51, 0.59, 0.49, 0.45]}, {"hop": 3, "between": ["G", "J"], "largest_moves": "Cu by 1.0 Å", "r2SCAN_energies_along_it_eV": [0.45, 0.48, 0.58, 0.52, 0.48]}, {"hop": 4, "between": ["G", "I"], "largest_moves": "Zn by 1.6 Å, O by 1.5 Å and Cu by 1.1 Å", "r2SCAN_energies_along_it_eV": [0.45, 0.46, 0.48, 0.54, 0.71, 0.61, 0.62, 0.56, 0.48, 0.47], "is_the_highest": true}, {"hop": 5, "between": ["F", "F"], "largest_moves": "Zn by 2.1 Å, Cu by 1.5 Å, Cu by 1.5 Å, O by 1.1 Å and O by 1.1 Å", "r2SCAN_energies_along_it_eV": [0.35, 0.42, 0.6, 0.58, 0.6, 0.44, 0.37]}], "a_sequence_of_hops_that_repeats": [1, 2, 3, 4, 4, 3, 2, 1, 5], "at_the_highest_saddle": "Nearest to the guest are 1 O at 2.00 Å and 2 Cu at 2.26 to 2.38 Å.", "r2SCAN_top_of_the_lowest_path_found_that_passes_through_A_as_relaxed_eV": 0.75, "in_HSE06": "Its value is from another path than this one, which comes close in r²SCAN."}, "r2SCAN_as_relaxed_by_sites_in_the_supercell_eV": {"96": 0.77, "192": 0.7, "96, for the larger cell's form and saddle": 0.76}, "structures": {"about": "The cells are the host's r²SCAN ones. The atoms are those within 4.5 Å of the guest, in Å from it, as r²SCAN relaxed them. The saddle needn't lie beside the lowest form.", "space_group": "Pn-3m (224)", "conventional_cell_ang": [[4.246, 0.0, 0.0], [0.0, 4.246, 0.0], [0.0, 0.0, 4.246]], "supercell_ang": [[8.491, 8.491, 8.491], [-8.491, 8.491, -8.491], [-8.491, 8.491, 8.491]], "lowest_form": ["Zn 0.00 0.00 0.00", "O -0.43 -1.89 -0.02", "O -1.39 0.65 1.24", "Cu 1.37 0.61 -1.83", "Cu 2.57 -0.49 -0.05", "Cu 1.17 -1.71 -1.62", "Cu 1.64 2.04 0.40", "Cu -0.66 2.05 -1.73", "Cu 1.12 -2.63 0.69", "Cu 1.62 -0.20 2.48", "Cu -0.53 1.80 2.40", "Cu -2.58 1.76 0.36", "O 2.68 0.87 1.43", "O 0.48 3.10 -0.68", "Cu -1.05 -2.70 -1.52", "Cu -2.79 -0.26 -1.77", "O -1.67 0.85 -2.74", "Cu -2.52 -0.33 2.34", "Cu -0.68 -2.51 2.63", "Cu -0.49 -0.26 -3.66", "O 0.50 -1.33 3.45", "Cu -2.82 -2.53 0.50", "O -3.74 -1.40 -0.68", "Cu -0.59 4.10 0.41", "O 2.73 1.08 -3.07", "O -1.81 -3.62 1.64"], "highest_saddle": ["Zn 0.00 0.00 0.00", "O -0.83 -0.64 1.71", "Cu 1.47 1.58 0.68", "Cu -1.61 -1.69 0.45", "Cu -1.08 1.00 -2.05", "Cu 1.03 -1.13 -2.02", "Cu -0.43 1.34 2.17", "Cu 1.00 -0.81 2.33", "O -2.00 2.04 -0.82", "O 2.07 -2.15 -0.87", "O -0.02 -0.08 -3.12", "Cu -0.89 3.10 0.26", "Cu 3.10 -1.07 0.23", "Cu -3.18 1.00 0.17", "O 2.41 2.24 -0.88", "Cu 1.03 -3.25 0.19", "O -2.38 -2.51 -1.00", "Cu 1.22 3.19 -1.90", "Cu 3.32 1.04 -1.91", "Cu -3.27 -1.23 -1.97", "Cu -1.11 -3.40 -1.98", "Cu 3.23 1.05 2.42", "O -1.94 1.89 3.29", "Cu 1.17 3.29 2.45", "Cu -3.28 -1.26 2.43", "Cu -1.16 -3.39 2.43", "O -4.17 -0.12 1.25", "Cu 1.07 0.98 -4.14", "O 4.21 -0.03 1.29", "O 2.09 -2.03 3.31", "Cu -1.07 -1.17 -4.15", "O -0.02 -4.29 1.28", "O 0.11 4.29 1.29"]}, "warnings_in_any_run_including_those_set_aside": {"cutoff_below_recommended": "The cutoff of 420 eV is below the recommended 500 eV.", "neb_end_point": "The first end point has a residual force of 0.34 eV/Å, so the barrier from this end point is underestimated.", "barrier_in_doubt": "The path is highest at an end point, so it has no barrier, to the accuracy of force_tolerance.", "lost_moment": "An atom or the cell lost its initial magnetic moment."}, "run_times": ["a first look at one charge, with several r²SCAN relaxations side by side, in our DFT code (97 atoms): 286 s on 16 vCPUs (AMD EPYC).", "a stretch of the search, which is many r²SCAN relaxations and elastic bands, in our DFT code, 15 runs (97 to 193 atoms): 2,743 to 7,584 s each on 16 vCPUs (AMD EPYC).", "r²SCAN single point, in our DFT code, 2 runs (97 atoms): 29 to 36 s each on 16 vCPUs (AMD EPYC).", "r²SCAN single point, at the higher cutoff and on the finer mesh, in our DFT code, 9 runs (193 atoms): 281 to 361 s each on 16 vCPUs (AMD EPYC).", "relaxations in r²SCAN and then in HSE06, in our DFT code, 3 runs (97 atoms): 158 to 204 s each on 16 vCPUs (AMD EPYC).", "elastic bands in r²SCAN and then in HSE06, with their ends' relaxations, in our DFT code, 6 runs (97 atoms): 848 to 1,620 s each on 16 vCPUs (AMD EPYC).", "HSE06 single point, in our DFT code (97 atoms): 140 s on 16 vCPUs (AMD EPYC).", "r²SCAN single points that test a closed shell against spin-polarised states, in our DFT code (193 atoms): 734 s on 16 vCPUs (AMD EPYC).", "r²SCAN and HSE06 single points that test a closed shell against spin-polarised states, in our DFT code, 2 runs (97 atoms): 729 to 822 s each on 16 vCPUs (AMD EPYC)."]}